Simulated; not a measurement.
{"formula": "Cd2AlTaO6", "space_group": "P2_1/c", "property": "relaxed structure and formation energy", "method": {"name": "r²SCAN", "program": "dft", "known_error": "On oxides and halides in our tests, it missed measured formation enthalpies by 0.07 eV per atom and volumes by 1% on average. Its competing phases and elements may have used any of our builds. Put on one zero, their energies agreed within 0.13 meV per atom in nine of ten, but about one magnetic run in fifty ended in another state."}, "notes": ["A learned potential took the relaxation's first steps, and DFT finished it. No distortion of lower symmetry was looked for, except any that an order of spins or orbitals brings, so the crystal may be unstable against one.", "The values with spin–orbit coupling rest on a further run, with no atom moved. All the others leave it out.", "The hull is built from a list of measured and predicted phases of these elements, in the same method. Most of those were relaxed by a learned potential and then loosely by DFT, which in a few left the potential's cell as it was.", "In our tests the cohesive energies of 22 transition metals missed by 0.4 eV per atom on average, and a compound carries its elements' errors in proportion.", "A label such as O1 counts that element's sites, in the structure's order.", "The formation energy is relative to hcp Cd, fcc Al, bcc Ta and O₂ molecules.", "Our list of phases has no other structure of this formula, so none was compared.", "In a wide-gap oxide of Ti, V, Nb, Ta, Mo or W, the gap in r²SCAN is typically 0 to 15% below the measured edge of absorption, by our tests."], "values": {"formation_energy_eV_per_atom": -2.446, "energy_above_hull_meV_per_atom": 8, "cohesive_energy_eV_per_atom": 5.52, "band_gap_eV": 3.13, "gap_is_direct": true, "least_direct_gap_eV": 3.13, "density_g_per_cm3": 8.07, "volume_Å3_per_atom": 10.88, "magnetic_order": "none", "formation_energy_with_spin_orbit_eV_per_atom": -2.443, "band_gap_with_spin_orbit_eV": 3.13, "least_direct_gap_with_spin_orbit_eV": 3.13, "dimensions_of_bonding": 3, "is_polar": false, "nearest_neighbours_Å": {"Al–O": 1.92, "Ta–O": 1.99, "Cd–O": 2.25}, "neighbours": {"Cd": "8 O at 2.25 to 2.69 Å [2 more O at 3.08 to 3.09 Å]", "Al": "6 O (4 at 1.92 and 2 at 1.93 Å) [AlO₆ octahedron]", "Ta": "6 O (4 at 1.99 and 2 at 2.00 Å) [TaO₆ octahedron]", "O1": "1 Al at 1.92 Å, 1 Ta at 1.99 Å (Al–O–Ta 151°) and 3 Cd (1 at 2.29, 1 at 2.58 and 1 at 2.68 Å)", "O2": "1 Al at 1.92 Å, 1 Ta at 1.99 Å (Al–O–Ta 151°) and 3 Cd (1 at 2.27, 1 at 2.57 and 1 at 2.69 Å)", "O3": "1 Al at 1.93 Å, 1 Ta at 2.00 Å (Al–O–Ta 151°) and 2 Cd at 2.25 and 2.42 Å"}, "shortest_distances_of_other_pairs_Å": {"Cd–Ta": 3.15, "Cd–Al": 3.15, "Cd–Cd": 3.72, "Al–Ta": 3.79}, "lowest_mixture_of_other_formulas": [{"formula": "Cd2Ta2O7", "space_group": "Fd-3m", "share_of_atoms": 0.55, "formation_energy_eV_per_atom": -2.502, "structure_is_from": "the Materials Project"}, {"formula": "Al2O3", "space_group": "R-3c", "share_of_atoms": 0.25, "formation_energy_eV_per_atom": -3.308, "structure_is_from": "the Materials Project"}, {"formula": "CdO", "space_group": "Fm-3m", "share_of_atoms": 0.2, "formation_energy_eV_per_atom": -1.257, "structure_is_from": "the Materials Project"}], "energy_above_that_mixture_meV_per_atom": 8}, "structure": {"cell": {"a": 5.298, "b": 5.407, "c": 9.255, "beta": 124.83}, "sites": [["Cd", "4e", 0.2416, 0.0361, 0.7503], ["Al", "2a", 0, 0, 0], ["Ta", "2d", 0.5, 0, 0.5], ["O", "4e", 0.1537, 0.2113, 0.4543], ["O", "4e", 0.2435, 0.7021, 0.4532], ["O", "4e", 0.3338, 0.026, 0.2451]], "relaxed_in": "r²SCAN", "before_relaxation": {"source": "a calculated one from the Alexandria database", "space_group": "P2_1/c", "cell": {"a": 5.359, "b": 5.469, "c": 9.368, "beta": 124.82}, "sites": [["Cd", "4e", 0.2425, 0.034, 0.7505], ["Al", "2a", 0, 0, 0], ["Ta", "2d", 0.5, 0, 0.5], ["O", "4e", 0.1556, 0.212, 0.4553], ["O", "4e", 0.2434, 0.703, 0.454], ["O", "4e", 0.3325, 0.0252, 0.2452]]}}, "notes_on_the_results": {"notes": ["Through its 8 O, Cd shares faces with 1 Al and 1 Ta, edges with 4 Cd, 2 Al and 2 Ta, and corners with 6 Cd, 1 Al and 1 Ta. Through its 6 O, Al shares faces with 2 Cd, edges with 4 Cd, and corners with 2 Cd and 6 Ta. Through its 6 O, Ta shares faces with 2 Cd, edges with 4 Cd, and corners with 2 Cd and 6 Al.", "No moments survive from a start with parallel spins.", "The band gap is direct, at Γ."]}, "run_times": {"relaxation_and_ground_state": ["The learned potential PET-MAD, first guess at the structure, which DFT may not use (20 atoms): 14 s on 4 vCPUs (Intel Xeon).", "r²SCAN single point, 2 runs (20 atoms): 13 s (36 k-points) and 17 s (48 k-points, spin-polarised) on 4 vCPUs (Intel Xeon).", "r²SCAN single point (20 atoms, 200 k-points): 10 s on 16 vCPUs (Intel Xeon).", "r²SCAN relaxation (20 atoms, 48 k-points, 6 steps): 9 s on 16 vCPUs (Intel Xeon).", "r²SCAN single point with band energies (20 atoms, 48 k-points, bands at 96 k-points): 10 s on 16 vCPUs (Intel Xeon).", "r²SCAN single point with band energies (20 atoms, 48 k-points, bands at 5 k-points): 14 s on 4 vCPUs (Intel Xeon).", "r²SCAN+SOC single point with band energies (20 atoms, 36 k-points, bands at 13 k-points): 17 s on 16 vCPUs (Intel Xeon).", "Together these used 16 vCPU-minutes."]}}